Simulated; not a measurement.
{"formula": "YB", "space_group": "Cmcm", "property": "electric field gradients and quadrupole couplings", "method": {"name": "r²SCAN+rVV10", "program": "dft", "known_error": "In our tests on 74 crystals, 83 quadrupole couplings of various elements lay typically 10% from the measured ones, and within 25% four times in five, though small ones can be far off."}, "notes": ["The gradients are for atoms at rest. Vzz is the tensor's principal value of largest size. A coupling is the size of eQVzz/h, for the isotope's tabulated quadrupole moment Q (Stone, IAEA, INDC(NDS)-0833, 2021)."], "caution": "Some of these results are doubtful; see the notes after them.", "values": {"sites": {"Y": {"Vzz_1e21_V_per_m2": 8.6, "asymmetry": 0.34}, "B": {"Vzz_1e21_V_per_m2": -1.06, "asymmetry": 0.07, "Vzz_axis": "along c", "isotope": "11B", "quadrupole_coupling_size_MHz": 1.04, "highest_NQR_line_MHz": 0.523}}}, "structure": {"cell": {"a": 3.553, "b": 12.916, "c": 3.187}, "sites": [["Y", "4c", 0, 0.1254, 0.25], ["B", "4c", 0, 0.477, 0.25]], "relaxed_in": "r²SCAN+rVV10", "starting_structure": "a calculated one from the Alexandria database"}, "ground_state": {"method": "r²SCAN+rVV10", "program": "dft", "energy_above_hull_meV_per_atom": 28, "magnetic_order": "none"}, "notes_on_the_results": {"notes": ["By Löwdin's projections, B's p orbital along the axis of Vzz holds 0.90 electrons, and the two across it 0.87 each on average. These counts move charge from anions to cations, so they compare only between sites with like neighbours, and to about 0.03 electron. In our tests an imbalance of under 0.2 electron followed the gradient poorly.", "At Y, a coarser mesh of k-points may change the gradient by up to a quarter, or by 0.04 × 10²¹ V/m² where it is small."]}, "run_times": {"this_property": ["r²SCAN+rVV10 single point with electric field gradients, 2 runs (4 atoms): 6 s (5,376 k-points) and 14 s (13,794 k-points) on 16 vCPUs (AMD EPYC).", "r²SCAN+rVV10 single point (4 atoms, 3,072 k-points): 8 s on 16 vCPUs (AMD EPYC).", "Together these used 7.5 vCPU-minutes."]}}